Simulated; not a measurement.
{"formula": "RbMg4Bi2Sb", "space_group": "P4/mmm", "property": "band gap", "method": {"name": "HSE06, without phonons or spin–orbit coupling, but for the values that name the coupling", "program": "dft", "known_error": "In our tests on 56 compounds of Tl, Pb or Bi, HSE06 without spin–orbit coupling missed the measured gap by 0.5 eV on average, and was usually too wide."}, "notes": ["HSE06's band edges were sought on its k-mesh, at points where the ground state's bands lie at or near their edges, and where its own levels pointed to a narrower gap. So a place that symmetry doesn't fix is usually taken from those bands, and is only rough.", "The change that spin–orbit coupling makes to the gap is from HSE06 made self-consistent with it.", "In our tests on 16 gaps under 4 eV, HSE06 with the coupling was 0.2 eV narrower than measured on average, and it can be 1 eV narrower in an ionic crystal.", "Coordinates of k are in the reciprocal axes of the conventional cell.", "The remaining notes are on the crystal's structure and ground state.", "The ground state's two gaps alone don't show whether spin–orbit coupling has inverted the bands."], "values": {"band_gap_eV": 1.21, "gap_type": "indirect", "valence_top_at": "near k = (0.07, 0.07, 0)", "conduction_bottom_at": "M", "least_direct_gap_eV": 1.27, "least_direct_gap_at": "Γ", "band_gap_with_spin_orbit_eV": 0.77, "least_direct_gap_with_spin_orbit_eV": 0.81}, "structure": {"cell": {"a": 4.735, "c": 11.234}, "sites": [["Rb", "1a", 0, 0, 0], ["Mg", "4i", 0, 0.5, 0.3381], ["Bi", "2h", 0.5, 0.5, 0.1915], ["Sb", "1b", 0, 0, 0.5]], "relaxed_in": "r²SCAN+rVV10", "starting_structure": "a calculated one from the Open Quantum Materials Database"}, "ground_state": {"method": "r²SCAN+rVV10", "program": "dft", "energy_above_hull_meV_per_atom": 0, "band_gap_eV": 1.04, "band_gap_with_spin_orbit_eV": 0.65, "magnetic_order": "none"}, "run_times": {"this_property": ["HSE06 single point with band energies, 2 runs (8 atoms): 20 s (64 k-points, bands at 3 k-points) and 21 s (36 k-points, bands at 6 k-points) on 16 vCPUs (Intel Xeon).", "HSE06+SOC single point with band energies (8 atoms, 36 k-points, bands at 1 k-point): 89 s on 16 vCPUs (Intel Xeon).", "Together these used 35 vCPU-minutes."]}}